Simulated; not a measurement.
{"material": "amorphous B₅₈Si₂₄Y₁₈ oxide", "nominal_atomic_percent": {"B": 22.14, "O": 61.83, "Si": 9.16, "Y": 6.87}, "how_its_cells_were_made": "The learned potential PET-MAD-S 1.6 cooled 6 melts of about 100 atoms (starting temperature 3900 to 4300 K) at 110 to 120 K/ps, with its pressure corrected to DFT's, to 45% of their starting temperature, and then to 300 K in a few ps. VASP, in r²SCAN+rVV10 without spin, then relaxed each glass's atoms and volume at 0 K. Springs kept the hot anions from pairing. So fast a quench leaves more disorder than a real glass has, and the composition may really crystallise or unmix.", "caution": "Some of these results are doubtful; see the notes after them.", "cell": "Number 4 of 6. One cell's values scatter about the glass's.", "atoms_in_the_cell": {"B": 22, "O": 62, "Si": 10, "Y": 6}, "structure": {"method": "A learned potential's quench, last relaxed in r²SCAN+rVV10 by our DFT code.", "cubic_cell_side_angstrom": 10.796, "positions_angstrom": {"B": [[4.76, 0.25, 3.76], [1.97, 1.66, 1.8], [9.66, 2.59, 10.68], [5.99, 3.93, 3.96], [0.85, 5.32, 2.67], [5.76, 7.19, 4.26], [4.02, 8.23, 7.56], [5.51, 2.36, 8.01], [5.05, 9.0, 9.77], [10.21, 9.68, 9.55], [6.63, 4.62, 8.12], [9.25, 9.11, 2.34], [5.91, 6.78, 6.67], [2.24, 6.1, 0.8], [8.54, 6.87, 1.74], [10.6, 8.27, 6.57], [0.9, 10.37, 6.07], [9.67, 7.42, 8.88], [4.05, 2.66, 4.28], [10.79, 1.09, 9.15], [3.19, 2.37, 8.67], [2.48, 6.29, 7.16]], "O": [[5.49, 3.69, 8.38], [4.63, 3.85, 3.87], [6.43, 1.67, 7.38], [7.62, 4.18, 7.26], [8.75, 10.25, 2.75], [1.93, 0.41, 6.38], [8.61, 8.2, 1.53], [0.74, 5.17, 3.89], [10.4, 1.23, 7.83], [10.26, 3.93, 7.52], [6.35, 7.44, 3.1], [10.6, 7.88, 5.22], [5.92, 5.84, 7.66], [3.02, 6.84, 1.55], [10.17, 7.27, 7.38], [8.92, 10.13, 9.45], [2.16, 2.58, 7.79], [4.47, 9.78, 0.15], [3.01, 3.0, 9.86], [1.62, 5.35, 7.58], [6.31, 6.55, 5.37], [9.04, 1.72, 0.61], [6.76, 4.72, 3.18], [8.28, 7.72, 8.85], [3.23, 2.65, 5.38], [6.32, 9.58, 9.38], [8.71, 4.74, 5.04], [9.44, 3.96, 10.51], [2.57, 0.49, 1.33], [4.79, 1.65, 0.61], [3.4, 6.91, 7.95], [10.54, 8.36, 9.5], [8.09, 6.04, 0.74], [3.29, 8.84, 6.43], [9.13, 3.55, 2.79], [7.63, 9.7, 7.16], [4.14, 9.15, 8.63], [5.16, 10.53, 4.89], [8.87, 2.27, 5.91], [4.37, 7.5, 4.27], [10.58, 8.72, 2.68], [4.74, 10.35, 2.51], [5.37, 7.99, 6.98], [4.69, 4.37, 0.55], [0.61, 2.56, 5.72], [2.64, 2.88, 1.57], [0.38, 10.37, 4.78], [6.58, 3.15, 4.94], [7.15, 4.98, 9.44], [0.82, 1.63, 2.44], [0.35, 10.7, 9.67], [5.17, 7.66, 10.35], [2.32, 6.59, 5.8], [9.81, 6.06, 9.44], [4.31, 1.55, 3.57], [0.42, 9.43, 6.95], [2.06, 8.54, 4.04], [2.36, 5.7, 10.31], [0.04, 2.27, 9.9], [1.0, 5.51, 1.4], [4.28, 1.65, 8.29], [8.95, 6.26, 2.92]], "Si": [[8.53, 5.3, 10.19], [3.08, 7.92, 5.13], [4.16, 0.24, 1.09], [7.76, 9.26, 8.69], [2.05, 2.02, 6.24], [8.4, 4.8, 3.38], [10.18, 2.48, 6.83], [7.84, 3.53, 5.85], [3.89, 3.02, 0.53], [0.48, 8.9, 4.08]], "Y": [[5.64, 10.43, 7.01], [4.78, 8.06, 1.75], [9.56, 1.45, 2.67], [0.75, 4.44, 9.38], [4.63, 5.71, 9.67], [10.78, 5.52, 5.97]]}}, "density": {"method": "The volume that VASP's r²SCAN+rVV10 gave after the learned potential's quench.", "known_error": "It was 4% from the measured density (root mean square) in 45 oxide glasses and dense films.", "g_per_cm3": 2.7}, "thermal_conductivity": {"method": "Calculated by the harmonic theory of Allen and Feldman, in r²SCAN+rVV10 without spin, by our plane-wave PAW DFT code. That relaxed the cell's atoms again at its volume, to 0.003 eV/Å, and found its force constants by perturbation theory, at 500 eV and Γ. They were interpolated to 4×4×4 wavevectors, with the long-ranged forces of the Born charges. A mode's diffusivity sums its couplings to the others by the heat flux, and we gave that sum's delta function a Gaussian's standard deviation of 1.7 meV, which is four spacings of the lower half of the modes. The modes have Bose–Einstein statistics, and the structure is frozen at every temperature. Anharmonicity, the long free paths of sound waves, any electrons' heat and a film's interfaces are left out.", "known_error": "It usually reads low, and it failed its check on films. For about 55 bulk oxide glasses at room temperature, it gave a median 0.8 of the measured value, and 0.65 to 1.1 for eight in ten. About a quarter of those were measured as diffusivities, which we multiplied by our own heat capacities. For 19 oxide and nitride films the median was 0.8 too, but that range was 0.5 to 1.6, and it predicted the changes between one laboratory's films no better than assuming none. In–Zn and In–Ga–Zn oxides read 0.45 to 0.75, and no oxide of Hf or Zr could be checked. Other temperatures are nearly unchecked, and the cold values can be much lower still, as Si₃N₄'s was at 100 K.", "at_300_k_w_per_m_k": 0.621, "along_x_y_and_z_at_300_k_w_per_m_k": [0.589, 0.674, 0.599], "by_temperature_w_per_m_k": {"100 K": 0.336, "150 K": 0.442, "200 K": 0.517, "250 K": 0.575, "300 K": 0.621, "400 K": 0.689, "500 K": 0.736, "600 K": 0.769}}, "dielectric_response": {"method": "Perturbation theory in r²SCAN+rVV10 by our DFT code, on a shifted 2×2×2 mesh, with the ions' part from the harmonic modes at Γ. One soft mode can dominate that part in a cell.", "known_error": "These weren't themselves checked against measurements. In 356 oxide cells both constants were a median 2% above those of a method in VASP, whose static constant erred by about 25% against measured oxides. That one was 1.6 to 1.8 times too high for five of nine films with much La or Zr, and only 0.4 to 0.6 of the four highest measured constants, those of Nb₂O₅, SrTa₂O₆, LaLuO₃ and a bismuth borate.", "electronic_dielectric_constant": 2.5, "static_dielectric_constant": 5.63, "mean_born_charges_e": {"B": 2.26, "O": -1.67, "Si": 3.21, "Y": 3.61}}, "notes_on_the_results": {"caution": ["In this cell, as last relaxed in r²SCAN+rVV10 by our DFT code, boron has only two neighbours within 2 Å at 1 of 22 sites. The learned potential's fast quench often leaves such atoms, which a real glass needn't have. In r²SCAN+rVV10, cells with them typically have a harmonic mode at 1,800 to 2,100 cm⁻¹, which cells without them lack."]}, "run_times": ["r²SCAN+rVV10 relaxation, perturbation theory with a field and Allen–Feldman sums in our DFT code (100 atoms): 450 s on 16 vCPUs (AMD EPYC)."]}